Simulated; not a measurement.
{"material": "amorphous Ti₅₉Si₂₉Hf₁₂ oxide", "family": "amorphous high-κ oxides", "design": {"base": "Ti", "second": "Hf", "second_percent": 12, "third": "Si", "third_percent": 29, "fourth": null, "fourth_percent": 0, "nitrogen": 0}, "nominal_atomic_percent": {"Hf": 4.0, "O": 66.67, "Si": 9.67, "Ti": 19.67}, "method": "One cell of this glass, which learned potentials quenched from the melt and DFT then relaxed. One cell's values scatter about the glass's. Springs kept the hot anions from pairing. So fast a quench leaves more disorder than a real glass has, and the composition may really crystallise or unmix. VASP then calculated the cells in r²SCAN+rVV10 at one k-point, without spin. A cell counts as relaxed if no force is over 0.15 eV/Å. A learned potential proposes how the ions follow a strain or a field, and directions in which it slides are pinned. That can leave one cell's modulus a fifth too high. The moduli are Voigt's averages, an upper bound. Neighbours are counted within 1.32 times the cation's usual distance to its three nearest anions, and their means are over the cations. The mean bond length averages each kind of bond's median. The formation energy is from the elements' crystals and molecules, whose runs had their own cutoff and k-meshes, with no correction. The electrons' responses are plain r²SCAN's. The spectrum is of independent electrons on a finer mesh, with the empty bands raised by HSE06's shift. Tauc's line is fitted where α is 30,000 to 200,000 per cm, and no gap is given where it ends well below the cells' lowest transitions. The index is at 633 nm, from ε∞ in a finite field, with that spectrum's dispersion.", "check_against_measurements": {"summary": "Against measurements on dense films and bulk glasses of oxides and oxynitrides, this method's mean error, and its root-mean-square error in a change, were: density 1% low and 5% (45 cases); Young's modulus 18% low and 21% (29 cases); index 1% high and 3% (34 cases); dielectric constant κ 3% low and 37% (76 cases); Tauc gap 13% low and 23% (31 cases, and 1 with no value). Over amorphous materials of all sorts, they were 1% high and 2% for 50 bond lengths, and 1% high and 13% for 53 coordination numbers. No formation energy or thermal conductivity was compared.", "properties": {"density": {"bar": "met", "least_change_taken_as_resolved": "12%"}, "Young's modulus": {"bar": "missed, with an error in a change of 21% (23% among films), against a bar of 11% and 64% for predicting no change", "least_change_taken_as_resolved": "26%"}, "refractive index": {"bar": "missed, with an error in a change of 4.1% among films, against a bar of 3.5% and 19% for predicting no change", "least_change_taken_as_resolved": "7%"}, "dielectric constant κ": {"bar": "missed, with an error in a change of 37% (45% among films), against a bar of 15% and 90% for predicting no change", "least_change_taken_as_resolved": "57%"}, "Tauc gap": {"bar": "missed, with an error in a change of 23%, against a bar of 9% and 39% for predicting no change", "least_change_taken_as_resolved": "26%"}, "mean bond length": {"bar": "missed, with an error in a change of 2.7% among films, against a bar of 2% and 22% for predicting no change", "least_change_taken_as_resolved": "4%"}, "mean coordination number": {"bar": "missed, with an error in a change of 13% (15% among films), against a bar of 10% and 69% for predicting no change", "least_change_taken_as_resolved": "17%"}}}, "atoms_in_the_cell": {"Hf": 4, "O": 68, "Si": 10, "Ti": 20}, "density_g_per_cm3": 4.081, "youngs_modulus_gpa": 109.227, "mean_coordination": 5.176, "mean_bond_length_angstrom": 1.886, "formation_energy_ev_per_atom": -3.231, "bulk_modulus_gpa": 78.734, "shear_modulus_gpa": 43.044, "failures": [], "structure_from_the_learned_potential": {"cubic_cell_side_angstrom": 10.805, "positions_angstrom": {"Hf": [[8.557, 8.275, 4.621], [3.552, 8.592, 0.873], [1.633, 4.335, 5.638], [3.209, 2.027, 8.529]], "O": [[0.143, 2.413, 4.291], [8.164, 5.591, 6.659], [5.175, 5.048, 10.714], [8.261, 6.561, 3.46], [2.804, 6.341, 3.595], [8.93, 10.078, 3.722], [9.912, 7.43, 0.747], [10.268, 8.1, 3.312], [0.056, 10.118, 5.899], [1.028, 8.027, 10.022], [7.34, 5.914, 1.322], [4.396, 9.809, 5.06], [0.956, 5.514, 7.337], [10.37, 9.697, 8.603], [10.252, 1.446, 7.63], [9.133, 1.149, 5.188], [10.355, 9.857, 0.22], [0.261, 10.708, 2.592], [0.553, 3.127, 0.823], [5.133, 7.873, 2.119], [2.902, 4.398, 1.471], [10.522, 3.621, 9.08], [1.96, 0.539, 4.299], [1.669, 0.82, 9.192], [9.832, 7.575, 5.954], [9.174, 4.55, 0.425], [2.597, 1.801, 1.843], [3.316, 6.336, 8.607], [4.62, 1.802, 4.38], [5.431, 5.245, 3.35], [7.351, 2.569, 4.468], [3.172, 6.713, 0.427], [2.812, 3.1, 10.283], [7.919, 9.081, 1.511], [2.484, 10.5, 6.71], [3.379, 5.151, 6.159], [7.293, 0.334, 0.026], [5.621, 9.687, 7.927], [5.56, 9.336, 10.632], [10.118, 3.799, 6.408], [1.725, 8.006, 1.954], [7.979, 9.341, 6.377], [6.271, 10.665, 3.131], [0.304, 5.768, 2.166], [1.591, 2.899, 7.227], [8.332, 1.407, 2.224], [6.42, 3.565, 6.8], [10.038, 6.854, 8.55], [4.517, 0.791, 9.379], [9.25, 2.002, 10.629], [2.686, 3.665, 4.11], [6.883, 2.904, 0.555], [9.17, 4.142, 3.29], [7.88, 0.323, 8.051], [5.622, 5.939, 7.412], [4.024, 4.019, 8.481], [6.502, 8.053, 4.24], [4.201, 1.733, 6.78], [7.973, 8.679, 9.778], [6.466, 0.524, 5.863], [3.359, 9.228, 9.596], [2.095, 10.2, 0.679], [3.682, 9.896, 2.525], [0.451, 5.764, 4.872], [1.498, 8.227, 7.451], [1.392, 5.503, 10.139], [1.752, 8.47, 4.88], [7.375, 4.745, 9.024]], "Si": [[10.11, 3.363, 10.629], [7.918, 1.662, 0.668], [7.207, 9.539, 0.12], [4.752, 10.017, 9.278], [1.491, 9.303, 6.254], [6.866, 10.316, 7.083], [0.01, 2.924, 7.67], [6.921, 4.945, 7.472], [4.123, 5.358, 7.547], [2.144, 3.042, 0.952]], "Ti": [[1.429, 6.775, 8.569], [3.424, 5.064, 10.254], [9.785, 9.233, 1.862], [10.767, 0.522, 4.341], [5.223, 9.292, 3.553], [1.242, 10.062, 9.862], [3.601, 4.854, 3.172], [5.807, 2.252, 5.643], [9.514, 10.658, 7.339], [2.165, 0.167, 2.399], [6.954, 4.626, 10.787], [6.409, 6.638, 2.821], [9.953, 6.057, 6.784], [9.242, 5.532, 2.153], [9.295, 3.064, 4.764], [7.671, 0.777, 3.79], [3.537, 0.558, 5.383], [1.066, 6.723, 0.752], [1.128, 7.184, 3.76], [9.743, 8.211, 9.789]]}}, "structure_relaxed_by_dft": {"cubic_cell_side_angstrom": 10.735, "positions_angstrom": {"Hf": [[8.425, 8.051, 4.773], [3.529, 8.494, 0.825], [1.635, 4.397, 5.438], [3.184, 2.056, 8.338]], "O": [[0.367, 2.655, 4.531], [8.053, 6.003, 6.48], [5.162, 4.994, 10.612], [8.177, 6.436, 3.448], [2.489, 5.897, 3.822], [8.508, 9.779, 3.731], [9.749, 7.253, 0.87], [10.155, 8.007, 3.447], [0.207, 10.192, 5.912], [0.963, 7.97, 10.13], [7.266, 5.817, 1.284], [4.456, 9.811, 4.981], [1.014, 5.597, 7.227], [10.303, 9.696, 8.724], [10.179, 1.469, 7.47], [9.208, 1.184, 4.864], [9.844, 9.701, 0.455], [0.18, 10.665, 2.774], [0.526, 3.046, 0.83], [5.016, 7.748, 2.087], [2.889, 4.259, 1.458], [10.509, 3.585, 9.023], [2.135, 0.592, 4.167], [1.694, 0.782, 9.017], [9.961, 7.735, 6.059], [9.089, 4.459, 0.379], [2.565, 1.641, 1.694], [3.253, 6.293, 8.597], [4.844, 1.838, 4.264], [5.361, 5.183, 3.335], [7.388, 2.598, 4.408], [3.109, 6.617, 0.47], [2.744, 3.067, 10.124], [7.566, 8.765, 1.553], [2.645, 10.574, 6.642], [3.39, 5.126, 6.109], [7.202, 0.208, 10.727], [5.612, 9.647, 7.844], [5.438, 9.224, 10.537], [9.853, 3.879, 6.463], [1.754, 7.876, 2.117], [7.968, 9.27, 6.424], [6.146, 10.633, 2.996], [0.297, 5.668, 2.21], [1.564, 2.982, 7.105], [8.24, 1.32, 2.123], [6.538, 3.778, 6.639], [10.038, 6.844, 8.572], [4.469, 0.814, 9.261], [9.2, 1.893, 10.472], [2.876, 3.4, 4.176], [6.845, 2.831, 0.372], [9.174, 4.024, 3.165], [7.873, 0.357, 8.044], [5.554, 6.062, 7.384], [4.054, 4.009, 8.408], [6.378, 7.933, 4.222], [4.296, 1.872, 6.655], [7.851, 8.5, 9.702], [6.556, 0.588, 5.817], [3.356, 9.144, 9.437], [1.948, 9.999, 0.54], [3.605, 9.789, 2.443], [0.192, 5.736, 4.891], [1.549, 8.505, 7.706], [1.32, 5.467, 10.098], [1.841, 8.341, 5.042], [7.416, 4.916, 8.879]], "Si": [[10.038, 3.27, 10.533], [7.847, 1.561, 0.557], [7.079, 9.347, 0.125], [4.735, 9.978, 9.171], [1.618, 9.347, 6.306], [6.866, 10.299, 7.047], [10.713, 2.966, 7.563], [6.926, 5.183, 7.34], [4.094, 5.378, 7.497], [2.12, 2.932, 0.881]], "Ti": [[1.335, 6.699, 8.638], [3.435, 4.985, 10.183], [9.404, 9.089, 2.041], [0.249, 0.746, 4.428], [5.195, 9.218, 3.464], [1.482, 9.837, 9.412], [3.577, 4.649, 3.184], [5.903, 2.365, 5.611], [9.501, 10.56, 7.375], [2.035, 0.017, 2.223], [6.965, 4.585, 10.624], [6.336, 6.568, 2.78], [9.942, 6.144, 6.735], [9.154, 5.487, 2.087], [9.249, 3.128, 4.715], [7.587, 0.753, 3.705], [3.677, 0.681, 5.22], [1.06, 6.643, 0.861], [1.054, 7.169, 3.855], [9.641, 8.168, 9.921]]}}, "run_times": ["melt and quench on the learned potential PET-MAD-S 1.6 (with VASP's single points, to correct its pressure), 6 runs (99 to 102 atoms): 7,094 to 8,251 s each on 4 vCPUs (AMD EPYC).", "r²SCAN+rVV10 relaxation in VASP, 6 runs (99 to 102 atoms): 522 to 8,890 s each on 16 vCPUs (AMD EPYC, Intel Xeon).", "r²SCAN response to a field in VASP, 4 runs (99 to 102 atoms): 1,360 to 2,743 s each on 16 vCPUs (AMD EPYC, Intel Xeon).", "r²SCAN response to a field in VASP (again, by damped steps, as the Born charges had missed their sum rule) (102 atoms): 3,021 s on 16 vCPUs (AMD EPYC).", "r²SCAN+rVV10 force constants in VASP, 4 runs (99 to 102 atoms): 873 to 1,885 s each on 16 vCPUs (AMD EPYC, Intel Xeon).", "r²SCAN+rVV10 elastic constants in VASP, 6 runs (99 to 102 atoms): 1,281 to 2,175 s each on 16 vCPUs (AMD EPYC, Intel Xeon).", "HSE06 levels in VASP, 4 runs (99 to 102 atoms): 233 to 257 s each on 16 vCPUs (AMD EPYC, Intel Xeon).", "r²SCAN optical spectrum in VASP, 4 runs (99 to 102 atoms): 793 to 931 s each on 16 vCPUs (AMD EPYC)."]}